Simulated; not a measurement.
{"formula": "Mn2P2O7", "space_group": "C2/m", "property": "the electronic and static permittivities, Born charges and optical vibrations at Γ", "method": {"name": "the dielectric response, starting from the crystal as relaxed in PBE+U (U = 3.9 eV on Mn)", "program": "our DFT code", "run_in": "PBE+U", "as_run": ["Our DFT code calculated the response to a field and the vibrations at Γ by perturbation theory in PBE+U, for the relaxed crystal, in its magnetic order."], "by_quantity": ["birefringence: PBE+U, of the electrons alone, at long wavelengths; in size", "refractive index: PBE+U, of the electrons alone, at long wavelengths"], "in_general": "Perturbation theory gives the electronic permittivity and, except in most magnets, the Born charges. Where it can't take the ground state's functional, another stands in. Harmonic vibrations give the ions' part. Against measurements, r²SCAN's electronic permittivity was typically 5% off (HSE06's 2%), at worst 31% high or 66% low, and the top frequency 3%. Across 120 crystals, r²SCAN's static permittivity was typically 4% off below 20, and 21% above. Our DFT code gives the electrons' response and force constants. A repeat uses VASP. Our own scripts take slopes where runs give only forces or Berry phases, impose symmetry and sum rules, find the modes, and apply Gonze and Lee's formulas."}, "notes": ["Our DFT code calculated the response to a field and the vibrations at Γ by perturbation theory in PBE+U, for the relaxed crystal, in its magnetic order."], "structure": {"cell": {"a": 6.746, "b": 8.726, "c": 4.609, "beta": 102.89}, "sites": [["Mn", "4g", 0, 0.3091, 0], ["P", "4i", 0.2153, 0, 0.4083], ["O", "2c", 0, 0, 0.5], ["O", "4i", 0.3725, 0, 0.7066], ["O", "8j", 0.2243, 0.1466, 0.2262]], "relaxed_in": "PBE+U (U = 3.9 eV on Mn)", "starting_structure": "a calculated one from the Materials Project"}, "values": {"electronic_permittivity": 3.1, "static_permittivity": 10.7, "refractive_index": 1.761, "birefringence": 0.033, "lowest_optical_vibration_at_Γ_in_cm⁻¹": 77, "highest_vibration_at_Γ_without_the_longitudinal_shift_in_cm⁻¹": 1051, "highest_vibration_at_Γ_with_the_longitudinal_shift_in_cm⁻¹": 1159}, "notes_on_the_results": {"notes": ["Electronic permittivity ε∞, with the ions held: 3.10 along b, and from 3.05 to 3.16 in the plane of a and c, with a mean of 3.10. Well below the gap and above the vibrations, the mean gives a refractive index of 1.761, and the birefringence is 0.033.", "Born charges in e, as means over directions: Mn +2.52, P +3.88 (principal values +3.55, +3.81 and +4.26), O1 −2.10 (principal values −4.43, −0.97 and −0.91), O2 −1.81 (principal values −2.77, −1.47 and −1.20), O3 −1.76 (principal values −2.67, −1.54 and −1.08).", "Static permittivity, with the ions free and the cell held: 8.72 along b, and from 8.37 to 15.0 in the plane of a and c, with a mean of 10.7. Of the 7.60 that the ions add to the mean, 2.99 comes from the vibration at 130 cm⁻¹ (kinetic energy 57% Mn and 33% O), 1.07 from that at 232 cm⁻¹ (53% Mn and 38% O) and 0.61 from that at 77 cm⁻¹ (89% O). The polar vibrations' mean frequency, weighted by what each adds and taken over inverse squares, is 147 cm⁻¹.", "Optical vibrations at Γ, without the longitudinal shift, run from 77 to 1051 cm⁻¹, and number 30. The lowest one's kinetic energy is 89% O, and the highest one's 56% O and 44% P. With the field that a long polar wave brings, the highest frequency in any direction is 1159 cm⁻¹."]}, "run_times": {"this_calculation": ["Our DFT code, PBE+U DFPT Γ-point phonons, permittivity and Born charges with their ground state (22 atoms, 40 k-points, spin-polarised): 16 min on 16 vCPUs (Intel Xeon)."]}}